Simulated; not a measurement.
{"material": "monolayer α-In₂Se₃ (octahedral In down) on 1T-TaS₂", "family": "contacts to monolayer semiconductors", "design": {"channel": "octa-down-In2Se3", "contact": "1T-TaS2", "face": null}, "system": "monolayer α-In₂Se₃ (octahedral In down) on 1T-TaS₂", "channel": "α-In₂Se₃ (octahedral In down)", "contact": "1T-TaS₂", "contact_structure": "1T", "contact_face": "(0001)", "method": "One unstrained sheet on a slab of the contact, relaxed in r²SCAN+rVV10 by our DFT code, with 0.1 eV of Gaussian smearing, from a structure that the learned potential PET-MAD had chosen and relaxed. The free sheet's HSE06 band edges, with spin–orbit shifts from r²SCAN in VASP, are placed by the electrostatic potential at the sheet's innermost atoms. The values are the cells' weighted mean.", "check_against_measurements": {"summary": "Against published spectra of 18 monolayers on clean conductors (such as those of Bruix et al.), hole barriers were 0.20 eV off (root mean square, and 0.64 at worst), and the change from one channel to another 0.13 eV off, while three monolayer transistors' electron barriers (Xing et al. and Liu et al.) were 0.16 to 0.63 eV under the calculated ones. The change from one contact to another is much less sure: in those spectra it was 0.23 eV off, no better than predicting no change (0.20), and in devices, mostly of thicker flakes that were calculated as one sheet, it was 0.34 eV off against 0.42, a gain that rests on one laboratory's series, with only 5 of 14 large calculated changes measured at half their size or more. One more measured contact gave no result, as its relaxation didn't settle. A later comparison, with one spectrum each of MoSSe, WSSe, PtTe₂, phosphorene, arsenene and PbI₂ (such as that of Sakano et al.), was worse: their hole barriers were 0.38 eV off (0.73 for phosphorene), and a change of channel 0.41 eV, against 0.73 for predicting none. Beyond those, only the dichalcogenides of Mo and W, PtSe₂, InSe and GaSe were compared. The other properties, the metallic compounds and most of the other contacts weren't.", "properties": {"electron barrier": {"bar": "missed, with an error of 0.23 eV in a change of contact in spectra, against 0.20 for predicting no change, though it met the bar in devices and, over all the spectra, for a change of channel", "least_change_taken_as_resolved": "0.45 eV"}, "hole barrier": {"bar": "missed, with an error of 0.23 eV in a change of contact in spectra, against 0.20 for predicting no change, though it met the bar in devices and, over all the spectra, for a change of channel", "least_change_taken_as_resolved": "0.45 eV"}}, "failed": {"a barrier's change between two contacts, against spectra": "an error in a change of 0.23 eV, against a bar of 0.40 and 0.20 for predicting no change, though it beat that against devices"}}, "limits": "This is an ideal, clean and static contact to an undoped sheet, unlike a metal that is evaporated straight onto one. The free sheet's edges are moved rigidly, which leaves out the contact's screening of the gap and the mixing of their states. Barriers read from transistors can be far lower. Only pure Fe, Co and Ni have spin, and no charge density wave is looked for, though a contact's free top layer can relax into one. The sheet can shift one thin slab's work function by up to about 0.3 eV.", "notes": ["its edges are moved with the potential at its middle, so once carriers enter a band that lies on one side, the barriers can be off by about 0.3 eV"], "definitions": "The electron barrier is the sheet's conduction edge less the Fermi level, and the hole barrier the Fermi level less its valence edge. The spacing is between the two facing planes of atoms. The work of separation parts the two without letting either relax.", "free_sheet": {"structure": "α", "lattice_A": [4.028, 4.028], "ionisation_energy_eV": 6.893, "electron_affinity_eV": 5.355}, "values": {"electron_barrier_eV": 0.014, "hole_barrier_eV": 1.524, "work_function_of_slab_underside_eV": 5.198, "vacuum_level_change_on_adding_sheet_eV": -1.138, "rigid_work_of_separation_J_per_m2": 0.261, "spacing_between_outer_planes_A": 3.298}, "cells": [{"contact_thickness": "2 layers", "contact_strains": [-0.0042, -0.0042], "area_A2": 126.45, "weight": 0.897, "values": {"electron_barrier_eV": 0.016, "hole_barrier_eV": 1.522, "work_function_of_slab_underside_eV": 5.195, "vacuum_level_change_on_adding_sheet_eV": -1.131, "rigid_work_of_separation_J_per_m2": 0.263, "spacing_between_outer_planes_A": 3.29}, "largest_force_eV_per_A": 0.034, "structure_from_learned_potential": {"cell_A": [[12.083, 0.0, 0.0], [-6.042, 10.465, 0.0], [0.0, 0.0, 33.283]], "symbols": ["Se", "In", "Se", "In", "Se", "Se", "In", "Se", "In", "Se", "Se", "In", "Se", "In", "Se", "Se", "In", "Se", "In", "Se", "Se", "In", "Se", "In", "Se", "Se", "In", "Se", "In", "Se", "Se", "In", "Se", "In", "Se", "Se", "In", "Se", "In", "Se", "Se", "In", "Se", "In", "Se", "S", "S", "S", "S", "S", "S", "S", "S", "S", "S", "S", "S", "S", "Ta", "Ta", "Ta", "Ta", "Ta", "Ta", "Ta", "Ta", "Ta", "Ta", "Ta", "Ta", "Ta", "S", "S", "S", "S", "S", "S", "S", "S", "S", "S", "S", "S", "S", "S", "S", "S", "S", "S", "S", "S", "S", "S", "S", "S", "S", "S", "Ta", "Ta", "Ta", "Ta", "Ta", "Ta", "Ta", "Ta", "Ta", "Ta", "Ta", "Ta", "Ta", "S", "S", "S", "S", "S", "S", "S", "S", "S", "S", "S", "S", "S"], "positions_A": [[0.996, 4.447, 26.279], [0.985, 6.774, 25.041], [0.991, 6.766, 22.528], [3.012, 5.602, 20.841], [0.986, 4.457, 19.536], [-1.029, 7.933, 26.279], [-1.027, 10.256, 25.034], [-1.029, 10.265, 22.521], [0.976, 9.08, 20.857], [-1.05, 7.927, 19.546], [-3.037, 11.422, 26.272], [-3.037, 13.748, 25.034], [-3.031, 13.75, 22.52], [-1.026, 12.581, 20.809], [-3.066, 11.43, 19.545], [5.022, 4.439, 26.275], [5.016, 6.765, 25.039], [5.015, 6.781, 22.526], [7.038, 5.616, 20.867], [5.039, 4.454, 19.536], [3.005, 7.929, 26.28], [3.009, 10.254, 25.041], [2.998, 10.259, 22.528], [5.001, 9.107, 20.833], [2.992, 7.926, 19.535], [0.991, 11.412, 26.275], [0.994, 13.738, 25.04], [0.979, 13.749, 22.527], [2.984, 12.591, 20.863], [0.994, 11.397, 19.539], [9.046, 4.44, 26.282], [9.038, 6.765, 25.047], [9.046, 6.777, 22.534], [11.052, 5.605, 20.849], [9.039, 4.444, 19.54], [7.027, 7.931, 26.281], [7.031, 10.256, 25.041], [7.019, 10.264, 22.528], [9.029, 9.104, 20.853], [7.017, 7.938, 19.541], [5.02, 11.42, 26.281], [5.022, 13.748, 25.049], [5.011, 13.755, 22.535], [7.019, 12.602, 20.865], [5.001, 11.445, 19.548], [0.018, -0.032, 16.347], [3.289, 0.765, 16.144], [0.936, 3.154, 16.244], [-1.357, 5.638, 16.318], [-3.68, 8.042, 16.261], [6.564, 1.642, 16.16], [4.17, 4.046, 16.168], [1.877, 6.444, 16.279], [-0.369, 8.874, 16.222], [9.799, 2.425, 16.298], [7.43, 4.887, 16.244], [5.125, 7.286, 16.357], [2.851, 9.668, 16.353], [1.264, 1.194, 14.717], [4.675, 2.162, 14.714], [2.13, 4.606, 14.756], [-0.005, 6.92, 14.733], [-2.227, 9.185, 14.738], [8.085, 3.108, 14.758], [5.546, 5.581, 14.732], [3.304, 7.838, 14.767], [1.177, 10.164, 14.72], [-0.937, 3.807, 14.74], [-3.145, 6.154, 14.738], [6.474, 8.593, 14.755], [10.282, 0.515, 14.765], [-0.455, 1.881, 13.203], [2.769, 2.675, 13.279], [0.45, 5.105, 13.137], [-1.811, 7.476, 13.13], [-4.127, 9.878, 13.235], [6.081, 3.547, 13.287], [3.681, 5.911, 13.253], [1.438, 8.316, 13.216], [5.183, 0.25, 13.278], [9.35, 4.328, 13.136], [7.009, 6.726, 13.22], [4.672, 9.131, 13.205], [8.435, 1.138, 13.234], [0.0, 0.0, 10.044], [3.253, 0.805, 10.044], [0.93, 3.22, 10.044], [-1.394, 5.635, 10.044], [-3.718, 8.05, 10.044], [6.506, 1.61, 10.044], [4.183, 4.025, 10.044], [1.859, 6.44, 10.044], [-0.465, 8.855, 10.044], [9.76, 2.415, 10.044], [7.436, 4.83, 10.044], [5.112, 7.245, 10.044], [2.788, 9.66, 10.044], [1.394, 1.342, 8.527], [4.648, 2.147, 8.527], [2.324, 4.562, 8.527], [0.0, 6.976, 8.527], [-2.324, 9.391, 8.527], [7.901, 2.952, 8.527], [5.577, 5.366, 8.527], [3.253, 7.781, 8.527], [0.93, 10.196, 8.527], [-0.93, 3.756, 8.527], [-3.253, 6.171, 8.527], [6.506, 8.586, 8.527], [10.224, 0.537, 8.527], [-0.465, 1.878, 7.0], [2.788, 2.683, 7.0], [0.465, 5.098, 7.0], [-1.859, 7.513, 7.0], [-4.183, 9.928, 7.0], [6.042, 3.488, 7.0], [3.718, 5.903, 7.0], [1.394, 8.318, 7.0], [5.112, 0.268, 7.0], [9.295, 4.293, 7.0], [6.971, 6.708, 7.0], [4.648, 9.123, 7.0], [8.366, 1.073, 7.0]]}, "structure_after_dft": {"cell_A": [[12.083, 0.0, 0.0], [-6.042, 10.465, 0.0], [0.0, 0.0, 33.283]], "symbols": ["Se", "In", "Se", "In", "Se", "Se", "In", "Se", "In", "Se", "Se", "In", "Se", "In", "Se", "Se", "In", "Se", "In", "Se", "Se", "In", "Se", "In", "Se", "Se", "In", "Se", "In", "Se", "Se", "In", "Se", "In", "Se", "Se", "In", "Se", "In", "Se", "Se", "In", "Se", "In", "Se", "S", "S", "S", "S", "S", "S", "S", "S", "S", "S", "S", "S", "S", "Ta", "Ta", "Ta", "Ta", "Ta", "Ta", "Ta", "Ta", "Ta", "Ta", "Ta", "Ta", "Ta", "S", "S", "S", "S", "S", "S", "S", "S", "S", "S", "S", "S", "S", "S", "S", "S", "S", "S", "S", "S", "S", "S", "S", "S", "S", "S", "Ta", "Ta", "Ta", "Ta", "Ta", "Ta", "Ta", "Ta", "Ta", "Ta", "Ta", "Ta", "Ta", "S", "S", "S", "S", "S", "S", "S", "S", "S", "S", "S", "S", "S"], "positions_A": [[0.979, 4.488, 26.242], [0.973, 6.817, 25.008], [0.97, 6.792, 22.496], [3.002, 5.642, 20.817], [0.979, 4.496, 19.502], [-1.05, 7.968, 26.241], [-1.045, 10.294, 25.008], [-1.047, 10.288, 22.497], [0.967, 9.101, 20.837], [-1.058, 7.964, 19.493], [-3.056, 11.463, 26.242], [-3.05, 13.788, 25.005], [-3.053, 13.783, 22.492], [-1.036, 12.615, 20.827], [-3.065, 11.471, 19.512], [5.008, 4.481, 26.238], [5.001, 6.806, 24.999], [5.007, 6.808, 22.486], [7.024, 5.653, 20.794], [5.018, 4.474, 19.496], [2.992, 7.964, 26.249], [2.996, 10.291, 25.015], [2.983, 10.289, 22.505], [4.987, 9.136, 20.815], [2.982, 7.959, 19.494], [0.974, 11.453, 26.243], [0.98, 13.776, 25.005], [0.973, 13.792, 22.492], [2.977, 12.621, 20.834], [0.975, 11.424, 19.531], [9.031, 4.483, 26.24], [9.025, 6.803, 24.994], [9.026, 6.807, 22.48], [11.032, 5.641, 20.802], [9.029, 4.469, 19.478], [7.016, 7.968, 26.235], [7.017, 10.296, 25.002], [7.008, 10.298, 22.491], [9.018, 9.136, 20.812], [7.002, 7.986, 19.487], [5.008, 11.462, 26.246], [5.008, 13.787, 25.008], [4.996, 13.79, 22.495], [7.003, 12.632, 20.823], [4.984, 11.47, 19.512], [-0.03, -0.002, 16.323], [3.245, 0.823, 16.08], [0.905, 3.155, 16.284], [-1.324, 5.622, 16.164], [-3.74, 8.002, 16.139], [6.545, 1.612, 16.242], [4.181, 4.01, 16.115], [1.895, 6.436, 16.149], [-0.474, 8.924, 16.124], [9.776, 2.37, 16.336], [7.423, 4.8, 16.139], [5.1, 7.294, 16.306], [2.826, 9.706, 16.336], [1.196, 1.272, 14.671], [4.872, 2.128, 14.627], [2.182, 4.368, 14.68], [0.149, 7.154, 14.697], [-2.543, 9.395, 14.667], [8.068, 2.831, 14.688], [5.473, 5.586, 14.686], [3.303, 7.972, 14.704], [1.145, 10.254, 14.678], [-0.974, 3.565, 14.695], [-3.146, 5.952, 14.705], [6.368, 8.713, 14.685], [10.235, 0.544, 14.694], [-0.5, 1.846, 13.05], [2.794, 2.631, 13.206], [0.433, 5.09, 13.235], [-1.844, 7.495, 13.227], [-4.235, 9.926, 13.074], [6.095, 3.546, 13.211], [3.656, 5.92, 13.23], [1.439, 8.354, 13.092], [5.147, 0.238, 13.209], [9.323, 4.246, 13.086], [6.988, 6.729, 13.244], [4.634, 9.164, 13.067], [8.428, 1.069, 13.053], [0.0, 0.0, 10.198], [3.253, 0.805, 10.198], [0.93, 3.22, 10.198], [-1.394, 5.635, 10.198], [-3.718, 8.05, 10.198], [6.506, 1.61, 10.198], [4.183, 4.025, 10.198], [1.859, 6.44, 10.198], [-0.465, 8.855, 10.198], [9.76, 2.415, 10.198], [7.436, 4.83, 10.198], [5.112, 7.245, 10.198], [2.788, 9.66, 10.198], [1.394, 1.342, 8.675], [4.648, 2.147, 8.675], [2.324, 4.562, 8.675], [0.0, 6.976, 8.675], [-2.324, 9.391, 8.675], [7.901, 2.952, 8.675], [5.577, 5.366, 8.675], [3.253, 7.781, 8.675], [0.93, 10.196, 8.675], [-0.93, 3.756, 8.675], [-3.253, 6.171, 8.675], [6.506, 8.586, 8.675], [10.224, 0.537, 8.675], [-0.465, 1.878, 7.146], [2.788, 2.683, 7.146], [0.465, 5.098, 7.146], [-1.859, 7.513, 7.146], [-4.183, 9.928, 7.146], [6.042, 3.488, 7.146], [3.718, 5.903, 7.146], [1.394, 8.318, 7.146], [5.112, 0.268, 7.146], [9.295, 4.293, 7.146], [6.971, 6.708, 7.146], [4.648, 9.123, 7.146], [8.366, 1.073, 7.146]]}}, {"contact_thickness": "2 layers", "contact_strains": [0.0364, 0.0364], "area_A2": 42.15, "weight": 0.103, "values": {"electron_barrier_eV": 0.0, "hole_barrier_eV": 1.538, "work_function_of_slab_underside_eV": 5.232, "vacuum_level_change_on_adding_sheet_eV": -1.201, "rigid_work_of_separation_J_per_m2": 0.247, "spacing_between_outer_planes_A": 3.37}, "largest_force_eV_per_A": 0.035, "structure_from_learned_potential": {"cell_A": [[0.0, 6.976, 0.0], [-6.042, -3.488, 0.0], [0.0, 0.0, 33.048]], "symbols": ["Se", "In", "Se", "In", "Se", "Se", "In", "Se", "In", "Se", "Se", "In", "Se", "In", "Se", "S", "S", "S", "S", "Ta", "Ta", "Ta", "Ta", "S", "S", "S", "S", "S", "S", "S", "S", "Ta", "Ta", "Ta", "Ta", "S", "S", "S", "S"], "positions_A": [[-9.917, 3.542, 26.048], [-9.913, 5.863, 24.804], [-9.913, 5.868, 22.292], [-7.915, 4.711, 20.611], [-9.916, 3.539, 19.286], [-5.889, 3.542, 26.029], [-5.889, 5.874, 24.804], [-5.888, 5.874, 22.292], [-3.862, 4.716, 20.629], [-5.884, 3.545, 19.339], [-7.903, 7.03, 26.045], [-7.911, 9.353, 24.804], [-7.898, 9.361, 22.292], [-5.886, 8.18, 20.61], [-7.906, 7.032, 19.296], [-0.003, 3.488, 16.008], [-3.023, 1.745, 16.009], [-0.008, -0.001, 15.987], [-3.023, -1.744, 16.009], [-1.016, 1.747, 14.547], [-4.035, 0.002, 14.552], [-1.016, 5.233, 14.546], [-4.037, 3.491, 14.55], [-5.036, -1.744, 13.094], [-2.021, -0.002, 13.093], [-5.036, 1.74, 13.094], [-2.019, 3.486, 13.095], [0.0, 3.488, 9.909], [-3.021, 1.744, 9.909], [0.0, 0.0, 9.909], [-3.021, -1.744, 9.909], [-1.007, 1.744, 8.455], [-4.028, 0.0, 8.455], [-1.007, 5.232, 8.455], [-4.028, 3.488, 8.455], [-5.035, -1.744, 7.0], [-2.014, 0.0, 7.0], [-5.035, 1.744, 7.0], [-2.014, 3.488, 7.0]]}, "structure_after_dft": {"cell_A": [[0.0, 6.976, 0.0], [-6.042, -3.488, 0.0], [0.0, 0.0, 33.048]], "symbols": ["Se", "In", "Se", "In", "Se", "Se", "In", "Se", "In", "Se", "Se", "In", "Se", "In", "Se", "S", "S", "S", "S", "Ta", "Ta", "Ta", "Ta", "S", "S", "S", "S", "S", "S", "S", "S", "Ta", "Ta", "Ta", "Ta", "S", "S", "S", "S"], "positions_A": [[-9.914, 3.545, 26.055], [-9.909, 5.87, 24.817], [-9.91, 5.88, 22.302], [-7.895, 4.734, 20.627], [-9.894, 3.555, 19.293], [-5.886, 3.546, 26.048], [-5.888, 5.874, 24.816], [-5.879, 5.894, 22.301], [-3.847, 4.73, 20.642], [-5.867, 3.576, 19.324], [-7.899, 7.034, 26.06], [-7.902, 9.356, 24.816], [-7.881, 9.371, 22.301], [-5.876, 8.205, 20.59], [-7.898, 7.048, 19.282], [0.005, 3.496, 15.935], [-3.02, 1.751, 15.936], [-0.002, 0.004, 15.911], [-3.019, -1.738, 15.934], [-1.007, 1.755, 14.468], [-4.025, 0.007, 14.463], [-1.007, 5.236, 14.461], [-4.027, 3.496, 14.466], [-5.034, -1.736, 12.999], [-2.012, 0.008, 12.998], [-5.032, 1.75, 12.997], [-2.014, 3.493, 12.998], [0.0, 3.488, 10.028], [-3.021, 1.744, 10.028], [0.0, 0.0, 10.028], [-3.021, -1.744, 10.028], [-1.007, 1.744, 8.564], [-4.028, 0.0, 8.564], [-1.007, 5.232, 8.564], [-4.028, 3.488, 8.564], [-5.035, -1.744, 7.096], [-2.014, 0.0, 7.096], [-5.035, 1.744, 7.096], [-2.014, 3.488, 7.096]]}}], "notes_on_the_results": {"notes": ["in the first cell, the contact's top layer has distorted, by up to 0.25 Å, as in a charge density wave that fits this cell or by the sheet's pull, while the slab's bottom was held flat, so the barriers and the step in the vacuum level include any change that this makes in the contact", "the sheet is polar, so its ionisation energy and affinity are those of the side that faces the contact; on the free sheet's far side the vacuum level differs from that side's by −1.36 eV, in r²SCAN", "in the slab's own method the sheet's conduction edge lies at −0.12 eV from the Fermi level, so with 0.1 eV of smearing electrons enter that band and hold the Fermi level there; the electron barrier uses HSE06's edge with its spin–orbit shift, which lies at +0.13 eV from that one"]}, "run_times": ["starting structure from the learned potential PET-MAD, 2 runs (39 to 123 atoms): 21 to 74 s each on 16 vCPUs (AMD EPYC, Intel Xeon).", "r²SCAN+rVV10 relaxation in our DFT code (123 atoms): 4,349 s on 60 vCPUs (Intel Xeon).", "r²SCAN+rVV10 single point in our DFT code (123 atoms): 189 s on 60 vCPUs (Intel Xeon).", "r²SCAN+rVV10 single points on the whole and its two parts in our DFT code (123 atoms): 192 s on 60 vCPUs (AMD EPYC).", "r²SCAN+rVV10 relaxation in our DFT code (39 atoms): 86 s on 16 vCPUs (AMD EPYC).", "r²SCAN+rVV10 single point in our DFT code (39 atoms): 212 s on 16 vCPUs (Intel Xeon).", "r²SCAN+rVV10 single points on the whole and its two parts in our DFT code (39 atoms): 121 s on 16 vCPUs (Intel Xeon)."]}